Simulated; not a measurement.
{"formula": "YCo(CN)6", "space_group": "P6_3/mmc", "property": "elastic stiffness", "method": {"name": "r²SCAN, from the stresses under strains of about 1% with the atoms relaxed, at 0 K", "program": "dft", "known_error": "In our tests of r²SCAN on semiconductors and insulators without moments, the bulk modulus was typically 6% from the measured one (167 crystals), and the shear modulus 4%, mostly too high (57)."}, "notes": ["The constants are the independent ones, in Voigt's notation, with x along a and y in the plane of a and b.", "The first three moduli are a polycrystal's, as Hill's means of Reuss's and Voigt's bounds, and they give the sound speeds and the Debye temperature. The hydrostatic bulk modulus is a single crystal's, in the limit of zero pressure. The minimum conductivity is Cahill's estimate of what vibrations alone would carry in the same solid fully disordered, at high temperature, and isn't the crystal's.", "An elastically stable crystal can still have unstable vibrations.", "The remaining notes are on the crystal's structure and ground state.", "The gap in r²SCAN is typically 20 to 30% too narrow, by our tests.", "r²SCAN puts the magnetic metals Cr, Fe and Co too low in energy beside many of their compounds, so this crystal's energy above the hull may be too high."], "caution": "Some of these results are doubtful; see the notes after them.", "values": {"bulk_modulus_GPa": 55.8, "shear_modulus_GPa": 15.7, "young_modulus_GPa": 43.0, "poisson_ratio": 0.37, "elastically_stable": true, "elastic_constants_GPa": {"C11": 61.4, "C12": 47.2, "C13": 54.9, "C33": 78.5, "C44": 40.8}, "density_g_per_cm3": 1.63, "hydrostatic_bulk_modulus_GPa": 54.3, "bulk_modulus_bounds_GPa": [54.3, 57.3], "shear_modulus_bounds_GPa": [10.7, 20.7], "universal_anisotropy_index": 4.8, "bulk_over_shear_modulus": 3.56, "young_moduli_along_x_y_z_GPa": [19.6, 19.6, 23.0], "linear_compressibilities_along_x_y_z_per_TPa": [9.45, 9.45, -0.48], "longitudinal_sound_speed_km_per_s": 6.85, "transverse_sound_speed_km_per_s": 3.1, "mean_sound_speed_km_per_s": 3.49, "debye_temperature_K": 371, "minimum_lattice_thermal_conductivity_W_per_m_K": 0.92}, "structure": {"cell": {"a": 7.413, "c": 13.001}, "sites": [["Y", "2c", "1/3", "2/3", 0.25], ["Co", "2a", 0, 0, 0], ["C", "12k", 0.1183, 0.2366, 0.0833], ["N", "12k", 0.191, 0.382, 0.136]], "relaxed_in": "r²SCAN", "starting_structure": "a calculated one from the Materials Cloud three-dimensional crystals database, as copied in the data set Massive Atomic Diversity"}, "ground_state": {"method": "r²SCAN", "program": "dft", "energy_above_hull_meV_per_atom": 235, "magnetic_order": "none"}, "notes_on_the_results": {"notes": ["The crystal is so anisotropic that its polycrystal's shear modulus, and what follows from that, is only a rough guide."]}, "run_times": {"this_property": ["r²SCAN relaxation in a fixed cell for the elastic constants, 5 runs (28 atoms, 48 k-points): from 8 s (1 step) to 28 s (5 steps) on 16 vCPUs (AMD EPYC), summing to 87 s."]}}